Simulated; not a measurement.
{"formula": "Cu6GeWS8", "space_group": "P6_3mc", "property": "surface energy and band edges", "of": {"face": "(0 0 0 1)", "terminations": ["3 S, with S at 0.11 Å and Cu3Ge at 0.78 Å beneath it as cut", "3 Cu, with 3 S at 0.79 Å beneath it as cut"]}, "method": {"name": "r²SCAN on a slab", "program": "dft"}, "notes": ["The cut breaks 6.1 Cu–S (2.29 Å) bonds per nm², for the two new faces together.", "The slab's two sides differ, so its energy and stress are their means, and any pair of numbers is in the order of the terminations.", "The slab is bare and stoichiometric. A learned potential (PET-OMat) chose its cut.", "The values leave out spin–orbit coupling.", "The remaining notes are on the crystal's structure and ground state.", "r²SCAN puts Cu's and Ag's filled d levels too high, so such a compound's gap is typically 0.6 to 1.1 eV too narrow, and can close."], "caution": "Some of these results are doubtful; see the notes after them.", "values": {"mean_surface_energy_J_per_m2": null, "ionisation_energy_eV": null, "electron_affinity_eV": null}, "structure": {"cell": {"a": 7.516, "c": 12.354}, "sites": [["Cu", "6c", 0.1615, 0.8385, 0], ["Cu", "6c", 0.4968, 0.5032, 0.2487], ["Ge", "2a", 0, 0, 0.2471], ["W", "2b", "1/3", "2/3", 0.8762], ["S", "2a", 0, 0, 0.429], ["S", "2b", "1/3", "2/3", 0.6938], ["S", "6c", 0.164, 0.836, 0.1851], ["S", "6c", 0.4969, 0.5031, 0.9363]], "relaxed_in": "r²SCAN", "starting_structure": "a measured one from the Crystallography Open Database", "slab": {"atoms": 64, "thickness_A": 24.7, "surface_cell": {"a": 7.52, "b": 7.52, "gamma": 120.0}}}, "ground_state": {"method": "r²SCAN", "program": "dft", "energy_above_hull_meV_per_atom": 0, "magnetic_order": "none"}, "notes_on_the_results": {"notes": ["As cut, the slab has an electric field inside, from a polar cut or from charge that passes between its sides, and it wasn't relaxed. Another termination of this face needn't have one. Such a field tilts a slab's levels, and makes its energy depend on its thickness. So its figures are unreliable, and none is given as a value."], "on_the_method": {"known_error": "None applies, since it gives no value."}}, "run_times": {"this_property": ["The learned potential PET-OMat, first guess at the structure, which DFT may not use (32 atoms): 10 s on 4 vCPUs (Intel Xeon).", "The learned potential PET-OMat, screening and relaxations of candidate slabs, 7 runs: from 11 s (at most 128 atoms) to 12 min (at most 128 atoms, 10 faces) on 16 vCPUs, summing to 26 min.", "r²SCAN relaxation in a fixed cell, 5 runs (cell with vacuum): from 33 s (64 atoms, 6 k-points, 5 steps) to 3.5 min (96 atoms, 9 k-points, 6 steps) on 16 vCPUs, summing to 8.8 min.", "r²SCAN single point (160 atoms, 4 k-points, cell with vacuum): 8 s on one H100 GPU.", "r²SCAN single point, 9 runs: from 15 s (32 atoms, 18 k-points) to 3.5 min (32 atoms, 384 k-points) on 4 vCPUs, summing to 13 min.", "r²SCAN single point, 11 runs: from 19 s (64 atoms, 6 k-points, cell with vacuum) to 9.6 min (96 atoms, 32 k-points, cell with vacuum) on 16 vCPUs, summing to 29 min.", "r²SCAN single point (192 atoms, 16 k-points, cell with vacuum): 12 min on 32 vCPUs (Intel Xeon).", "r²SCAN single point with band energies, 2 runs (96 atoms, cell with vacuum): 2.2 min (6 k-points, bands at 14 k-points) and 2.5 min (8 k-points, bands at 15 k-points) on 16 vCPUs (AMD EPYC).", "r²SCAN single point with band energies, 2 runs (32 atoms, bands at 1 k-point): 23 s (18 k-points) and 34 s (48 k-points) on 4 vCPUs (Intel Xeon).", "HSE06 single point with band energies (32 atoms, 48 k-points, bands at 1 k-point): 5.6 min on 32 vCPUs (Intel Xeon).", "HSE06 single point, 2 runs (64 atoms, cell with vacuum): 49 s (2 k-points) and 5.1 min (9 k-points) on 16 vCPUs (AMD EPYC).", "Together these used 30 vCPU-hours and 8 s of an H100.", "These runs were for 5 cuts of its faces together."]}}